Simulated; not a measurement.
{"formula": "Pd2TiAl", "space_group": "Fm-3m", "property": "surface energy and work function", "of": {"face": "(1 1 1)", "terminations": ["Ti, with Pd at 0.90 Å beneath it as cut", "Pd, with Al at 0.90 Å beneath it as cut"]}, "method": {"name": "r²SCAN on a slab", "program": "dft", "known_error": "In our r²SCAN tests, work functions were 0.2 eV too low on average and up to 0.7 (37 faces of 16 crystals), and five elements' mean surface energies within 21% of measurement; compounds' are untested."}, "notes": ["The surface stress is rough: in our test on one face of a metal, it went from 0.8 to 1.9 N/m with the mesh and the thickness.", "The cut breaks 23.9 Pd–Ti (2.69 Å), 18.0 Pd–Pd (3.11 Å), 18.0 Ti–Al (3.11 Å) and 12.0 Pd–Al (2.69 Å) bonds per nm², for the two new faces together.", "The slab's two sides differ, so its energy and stress are their means, and any pair of numbers is in the order of the terminations.", "The slab is bare and stoichiometric. A learned potential (PET-OMat) chose its cut and starting positions, from which r²SCAN relaxed it, with its middle held. A reconstruction may have been missed, and no other thickness was tried."], "values": {"mean_surface_energy_J_per_m2": 1.84, "work_function_eV": [3.08, 4.01], "mean_tensile_surface_stress_averaged_over_directions_N_per_m": 2.2, "outer_atoms_move_out_from_slab_middle_A": [{"Ti": -0.17}, {"Pd": -0.29}]}, "structure": {"cell": {"a": 6.211}, "sites": [["Pd", "8c", 0.25, 0.25, 0.25], ["Ti", "4a", 0, 0, 0], ["Al", "4b", 0.5, 0.5, 0.5]], "relaxed_in": "r²SCAN", "starting_structure": "a calculated one from the Materials Cloud three-dimensional crystals database, as copied in the data set Massive Atomic Diversity", "slab": {"atoms": 16, "thickness_A": 14.3, "surface_cell": {"a": 4.39, "b": 4.39, "gamma": 120.0}}}, "ground_state": {"method": "r²SCAN", "program": "dft", "energy_above_hull_meV_per_atom": 0, "magnetic_order": "none"}, "notes_on_the_results": {"notes": ["Another cut of this face gives 1.77 J/m²."]}, "run_times": {"this_property": ["The learned potential PET-OMat, first guess at the structure, which DFT may not use (4 atoms): 13 s on 4 vCPUs (AMD EPYC).", "The learned potential PET-OMat, screening and relaxations of candidate slabs, 3 runs (at most 112 atoms): from 26 s (1 face) to 72 s (8 faces) on 16 vCPUs (Intel Xeon), summing to 2.1 min.", "r²SCAN relaxation in a fixed cell, 5 runs (cell with vacuum): from 20 s (20 atoms, 81 k-points, 4 steps) to 42 s (28 atoms, 54 k-points, 6 steps) on 16 vCPUs (AMD EPYC), summing to 2.5 min.", "r²SCAN single point, 5 runs: from 14 s (20 atoms, 169 k-points, cell with vacuum) to 42 s (32 atoms, 104 k-points, cell with vacuum) on 16 vCPUs (AMD EPYC), summing to 2.5 min.", "r²SCAN single point, 4 runs: from 29 s (4 atoms, 3,211 k-points) to 72 s (16 atoms, 169 k-points, cell with vacuum) on 4 vCPUs (AMD EPYC), summing to 3.1 min.", "Together these used 2.1 vCPU-hours.", "These runs were for 5 cuts of its faces together."]}}